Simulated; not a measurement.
{"formula": "Rb2SrTa2O7", "space_group": "I4/mmm", "property": "elastic stiffness", "method": {"name": "r²SCAN, from the stresses under strains of about 1% with the atoms relaxed, at 0 K", "program": "dft", "known_error": "In our tests of r²SCAN on semiconductors and insulators without moments, the bulk modulus was typically 6% from the measured one (167 crystals), and the shear modulus 4%, mostly too high (57)."}, "notes": ["The constants are the independent ones, in Voigt's notation, with x along a and y in the plane of a and b.", "The first three moduli are a polycrystal's, as Hill's means of Reuss's and Voigt's bounds, and they give the sound speeds and the Debye temperature. The hydrostatic bulk modulus is a single crystal's, in the limit of zero pressure. The minimum conductivity is Cahill's estimate of what vibrations alone would carry in the same solid fully disordered, at high temperature, and isn't the crystal's.", "An elastically stable crystal can still have unstable vibrations.", "The values leave out spin–orbit coupling.", "The remaining notes are on the crystal's structure and ground state.", "The gap in r²SCAN is typically 20 to 30% too narrow, by our tests."], "caution": "Some of these results are doubtful; see the notes after them.", "structure": {"cell": {"a": 3.999, "c": 22.572}, "sites": [["Rb", "4e", 0, 0, 0.193], ["Sr", "2a", 0, 0, 0], ["Ta", "4e", 0, 0, 0.4073], ["O", "2b", 0, 0, 0.5], ["O", "4e", 0, 0, 0.3251], ["O", "8g", 0, 0.5, 0.0843]], "relaxed_in": "r²SCAN", "starting_structure": "a calculated one, made by putting other elements into a structure from the Materials Project or the Crystallography Open Database and relaxing it with the learned potential PET-OMat"}, "values": {"bulk_modulus_GPa": 97.3, "shear_modulus_GPa": 53.6, "young_modulus_GPa": 136, "poisson_ratio": 0.27, "elastically_stable": true, "elastic_constants_GPa": {"C11": 291, "C12": 57.4, "C13": 39.9, "C33": 113, "C44": 25.7, "C66": 83.6}, "density_g_per_cm3": 6.74, "hydrostatic_bulk_modulus_GPa": 87.0, "bulk_modulus_bounds_GPa": [87.0, 108], "shear_modulus_bounds_GPa": [43.1, 64.1], "universal_anisotropy_index": 2.7, "bulk_over_shear_modulus": 1.82, "young_moduli_along_x_y_z_GPa": [270, 270, 103], "linear_compressibilities_along_x_y_z_per_TPa": [2.02, 2.02, 7.45], "longitudinal_sound_speed_km_per_s": 5.0, "transverse_sound_speed_km_per_s": 2.82, "mean_sound_speed_km_per_s": 3.14, "debye_temperature_K": 378, "minimum_lattice_thermal_conductivity_W_per_m_K": 0.97}, "ground_state": {"method": "r²SCAN", "program": "dft", "energy_above_hull_meV_per_atom": 0, "magnetic_order": "none"}, "notes_on_the_results": {"notes": ["The crystal is so anisotropic that its polycrystal's shear modulus, and what follows from that, is only a rough guide."]}, "run_times": {"this_property": ["r²SCAN relaxation in a fixed cell for the elastic constants, 2 runs (12 atoms, 100 k-points, 6 steps): 9 s each on 16 vCPUs.", "r²SCAN relaxation in a fixed cell for the elastic constants, 3 runs (12 atoms, 100 k-points): from 14 s (1 step) to 40 s (6 steps) on 4 vCPUs (Intel Xeon), summing to 93 s.", "Together these used 11 vCPU-minutes."]}}